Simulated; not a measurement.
{"material": "Al0.75Sc0.25N with B on 12.5% of the cation sites, stress-free", "series": ["Wurtzites with 6 B on cation sites, in a cell of 48 formula units, stress-free: the host changes", "Al0.75Sc0.25N with n B on cation sites, in a cell of 48 formula units, stress-free: the number n changes", "Al0.75Sc0.25N with 6 X on cation sites, in a cell of 48 formula units, stress-free: the element X changes"], "method": "Plane-wave PAW DFT in our DFT code, with static nuclei, in a neutral periodic cell of 48 formula units, Al30Sc12B6N48. Structures were searched with the learned potential PET-MAD, which also proposed the steps, and relaxed on r²SCAN+rVV10's forces at the k-point (¼, ¼, ¼). Values in r²SCAN, PBEsol and LDA are each relaxed again in that functional, on its own lattice, and HSE06's are single points on the r²SCAN+rVV10 structures. Energies, gaps and charges are taken on four k-points that include Γ, after a search for lower electronic states, which also tries spin in the main method, and in the others if the gap is narrow. A gap is between the last filled and the first empty level there, a defect's included. The smooth cutoff is centred at 570 eV, or 510 eV in HSE06. The cell's size and c/a are free, and it keeps its hexagonal or cubic shape. The cations are in one fixed quasi-random arrangement. Coordinations are Hoppe's effective ones, with their weighted bond lengths. The layered structure is the wurtzite's own cell, relaxed with each column's mean buckling held at zero, so it needn't be a minimum. Rock salt and zinc blende have a quasi-random arrangement of their own. Two cells' levels are lined up by the mean electrostatic potential at their N atoms. There is no vibrational, surface or interface energy.", "known_errors": ["The checks against measurements give mean differences, for r²SCAN+rVV10 unless another method is named. Our marks were set beforehand. A value's is in brackets, and changes between compositions or stresses have to be within 50% of their size, with 80% going the right way.", "The lattice constant a, against AlScN and GaScN films: 0.8% off on 13 values (mark 1%); the changes are 31% off; 9 of 9 go the right way. This met our marks.", "The ratio c/a, against AlScN, AlBN, GaScN and ZnMgO films: 0.9% off on 20 values (mark 1.5%); the changes are 33% off; 12 of 12 go the right way. This met our marks.", "The HSE06 gap, against AlScN, AlBN, AlYN and ZnMgO films: 12% off on 13 values (mark 10%); the changes are 39% off; 7 of 8 go the right way. This missed our marks.", "The dopant's share past which rock salt is lower than wurtzite, against where it first appears in films: 33% off on 4 values (mark 25%). This missed our marks. It's 49% against 35 to 40% in AlScN, 37% against 58% in ZnMgO, and 19% against 30% in AlCrN.", "Other dopants weren't checked, nor the effects of vacancies or strain.", "VASP's r²SCAN+rVV10 differs by 1% on 7 energies (of 339 meV per formula unit on average).", "In undoped crystals, on 33 energies (of 350 meV per formula unit on average), the differences from the RPA are 3% for r²SCAN+rVV10, 5% for r²SCAN, 9% for PBEsol, 6% for LDA and 4% for HSE06.", "A doped cell's stress-free phases are searched twice, the second time harder. So a lower form may remain.", "Another quasi-random arrangement of the dopants changed 36 energies between phases by 5% on average, and 27 meV per formula unit at most."], "energy_over_the_wurtzite_phase_meV_per_formula_unit": {"layered hexagonal (held flat)": {"r²SCAN+rVV10": 189.7, "r²SCAN": 196.7, "PBEsol": 162.6, "LDA": 160.5, "HSE06": 193.4, "methods_agree_on_the_sign": "yes"}, "rock salt": {"r²SCAN+rVV10": 159.3, "r²SCAN": 191.3, "PBEsol": 96.1, "LDA": 82.0, "HSE06": 161.5, "methods_agree_on_the_sign": "yes"}, "zinc blende": {"r²SCAN+rVV10": 83.9, "r²SCAN": 82.9, "PBEsol": 76.7, "LDA": 79.3, "HSE06": 86.1, "methods_agree_on_the_sign": "yes"}}, "lowest_of_these": {"r²SCAN+rVV10": "wurtzite", "r²SCAN": "wurtzite", "PBEsol": "wurtzite", "LDA": "wurtzite", "HSE06": "wurtzite"}, "changes": {"from": "AlN with Sc on 25% of the cation sites, stress-free", "the layered hexagonal (held flat) phase's energy over the wurtzite phase's, in meV per formula unit": {"r²SCAN+rVV10": 78.1, "r²SCAN": 74.4, "PBEsol": 87.8, "LDA": 94.1, "HSE06": 83.7, "methods_agree_on_the_sign": "yes"}, "the rock salt phase's energy over the wurtzite phase's, in meV per formula unit": {"r²SCAN+rVV10": 1.6, "r²SCAN": -11.1, "PBEsol": 21.6, "LDA": 28.6, "HSE06": 1.2, "methods_agree_on_the_sign": "no"}, "the zinc blende phase's energy over the wurtzite phase's, in meV per formula unit": {"r²SCAN+rVV10": -15.9, "r²SCAN": -16.0, "PBEsol": -16.7, "LDA": -17.2, "HSE06": -17.6, "methods_agree_on_the_sign": "yes"}, "the wurtzite phase's gap, in eV": {"r²SCAN+rVV10": -1.5, "r²SCAN": -1.52, "PBEsol": -1.4, "LDA": -1.41, "HSE06": -1.55, "methods_agree_on_the_sign": "yes"}, "the wurtzite phase's last filled and first empty levels, in eV": {"HSE06": [1.21, -0.34]}}, "phases": {"wurtzite": {"search": "PET-MAD relaxed 59 starts, of which 59 kept this phase, and r²SCAN+rVV10 refined 4.", "r²SCAN+rVV10": {"a_A": 3.199, "c_A": 4.857, "c_over_a": 1.518, "mean_u": 0.3897, "least_and_most_buckling_of_a_column_A": [0.24, 0.85], "volume_per_cation_site_A3": 21.51, "by_element": {"Al": {"coordination": 4.0, "bond_A": 1.895, "bader_charge_e": 2.49}, "B": {"coordination": 3.1, "bond_A": 1.526, "bader_charge_e": 2.25}, "Sc": {"coordination": 4.0, "bond_A": 2.085, "bader_charge_e": 1.89}, "N": {"coordination": 3.0, "bond_A": 1.804, "bader_charge_e": -2.31}}}, "r²SCAN": {"a_A": 3.202, "c_A": 4.873}, "PBEsol": {"a_A": 3.204, "c_A": 4.843}, "LDA": {"a_A": 3.18, "c_A": 4.794}, "gap_eV": {"r²SCAN+rVV10": 2.43, "r²SCAN": 2.45, "PBEsol": 2.03, "LDA": 1.99, "HSE06": 3.26}}, "layered hexagonal (held flat)": {"r²SCAN+rVV10": {"a_A": 3.299, "c_A": 4.417, "c_over_a": 1.339, "mean_u": 0.5, "least_and_most_buckling_of_a_column_A": [0.0, 0.0], "volume_per_cation_site_A3": 20.81, "by_element": {"Al": {"coordination": 4.1, "bond_A": 1.931, "bader_charge_e": 2.51}, "B": {"coordination": 2.5, "bond_A": 1.469, "bader_charge_e": 2.23}, "Sc": {"coordination": 4.6, "bond_A": 2.109, "bader_charge_e": 1.89}, "N": {"coordination": 3.2, "bond_A": 1.817, "bader_charge_e": -2.32}}}, "r²SCAN": {"a_A": 3.303, "c_A": 4.433}, "PBEsol": {"a_A": 3.307, "c_A": 4.385}, "LDA": {"a_A": 3.281, "c_A": 4.336}, "gap_eV": {"r²SCAN+rVV10": 2.03, "r²SCAN": 2.07, "PBEsol": 1.59, "LDA": 1.51, "HSE06": 2.87}, "last_filled_and_first_empty_levels'_shifts_from_the_wurtzite_phase_eV": {"HSE06": [0.3, -0.09]}}, "rock salt": {"search": "PET-MAD relaxed 67 starts, of which 67 kept this phase, and r²SCAN+rVV10 refined 2.", "r²SCAN+rVV10": {"a_A": 4.189, "volume_per_cation_site_A3": 18.38, "by_element": {"Al": {"coordination": 5.4, "bond_A": 2.032, "bader_charge_e": 2.52}, "Sc": {"coordination": 5.7, "bond_A": 2.162, "bader_charge_e": 1.9}, "B": {"coordination": 3.1, "bond_A": 1.506, "bader_charge_e": 2.25}, "N": {"coordination": 4.0, "bond_A": 1.881, "bader_charge_e": -2.33}}}, "r²SCAN": {"a_A": 4.198}, "PBEsol": {"a_A": 4.188}, "LDA": {"a_A": 4.152}, "gap_eV": {"r²SCAN+rVV10": 2.35, "r²SCAN": 2.38, "PBEsol": 1.87, "LDA": 1.81, "HSE06": 3.2}, "last_filled_and_first_empty_levels'_shifts_from_the_wurtzite_phase_eV": {"HSE06": [-0.08, -0.14]}}, "zinc blende": {"search": "PET-MAD relaxed 67 starts, of which 67 kept this phase, and r²SCAN+rVV10 refined 3.", "r²SCAN+rVV10": {"a_A": 4.427, "volume_per_cation_site_A3": 21.69, "by_element": {"Al": {"coordination": 4.0, "bond_A": 1.9, "bader_charge_e": 2.48}, "Sc": {"coordination": 4.1, "bond_A": 2.08, "bader_charge_e": 1.88}, "B": {"coordination": 3.2, "bond_A": 1.548, "bader_charge_e": 2.21}, "N": {"coordination": 3.1, "bond_A": 1.817, "bader_charge_e": -2.3}}}, "r²SCAN": {"a_A": 4.433}, "PBEsol": {"a_A": 4.429}, "LDA": {"a_A": 4.393}, "gap_eV": {"r²SCAN+rVV10": 2.44, "r²SCAN": 2.47, "PBEsol": 2.0, "LDA": 2.0, "HSE06": 3.16}, "last_filled_and_first_empty_levels'_shifts_from_the_wurtzite_phase_eV": {"HSE06": [-0.29, -0.39]}}}, "r²SCAN+rVV10_structure_of_the_wurtzite_phase": {"cell_A": [[9.596, 0.0, 0.0], [0.0, 11.08, 0.0], [0.0, 0.0, 9.713]], "fractional_positions": {"Al": "0.9996 0.0021 0.0044; 0.1672 0.2521 0.9901; 0.0081 0.1676 0.2541; 0.1609 0.3963 0.2404; 0.9984 0.0021 0.5072; 0.9935 0.1810 0.7486; 0.0010 0.4861 0.9685; 0.1608 0.9219 0.2555; 0.0102 0.5020 0.4898; 0.1587 0.7517 0.5013; 0.9973 0.6617 0.7335; 0.1625 0.9263 0.7509; 0.3397 0.1714 0.2670; 0.5088 0.4087 0.2559; 0.5270 0.2493 0.4993; 0.3257 0.4920 0.9985; 0.4926 0.7422 0.0018; 0.5059 0.9142 0.2605; 0.5102 0.7440 0.5138; 0.5037 0.9064 0.7496; 0.8451 0.2439 0.9964; 0.6792 0.1572 0.2544; 0.6744 0.9944 0.5087; 0.8385 0.2608 0.5018; 0.6792 0.1619 0.7502; 0.8421 0.7347 0.0091; 0.8427 0.9103 0.2628; 0.7004 0.5051 0.5112; 0.6857 0.6571 0.7640; 0.8452 0.9133 0.7500", "B": "0.1085 0.2752 0.5159; 0.1671 0.4215 0.7365; 0.0085 0.7089 0.2744; 0.8061 0.3925 0.7738; 0.6185 0.5270 0.0230; 0.7978 0.7693 0.5271", "Sc": "0.1433 0.7472 0.9909; 0.3357 0.0084 0.9936; 0.5129 0.2610 0.9935; 0.3371 0.9978 0.4880; 0.3259 0.1856 0.7109; 0.5210 0.4229 0.7374; 0.3189 0.6617 0.2480; 0.3234 0.4737 0.4863; 0.3159 0.6508 0.7332; 0.6766 0.9877 0.9942; 0.8414 0.4196 0.2228; 0.6769 0.6714 0.2514", "N": "0.9969 0.0034 0.2031; 0.1751 0.2353 0.1852; 0.0095 0.1763 0.4545; 0.1404 0.3824 0.4313; 0.9973 0.0130 0.6971; 0.1315 0.2800 0.6671; 0.0058 0.1638 0.9403; 0.1695 0.4115 0.9074; 0.0219 0.4785 0.1566; 0.1375 0.7591 0.2069; 0.0223 0.6579 0.4124; 0.1488 0.9140 0.4469; 0.0653 0.5160 0.6736; 0.1477 0.7657 0.6978; 0.9759 0.6478 0.9211; 0.1576 0.9263 0.9442; 0.3371 0.0003 0.2234; 0.5126 0.2429 0.2096; 0.3562 0.1802 0.4617; 0.5355 0.4197 0.4538; 0.3375 0.9918 0.7045; 0.5265 0.2462 0.6954; 0.3323 0.1846 0.9287; 0.5139 0.4501 0.9528; 0.3334 0.4742 0.2064; 0.4963 0.7566 0.1966; 0.3365 0.6696 0.4709; 0.5202 0.9043 0.4548; 0.3213 0.4603 0.6954; 0.5167 0.7347 0.7073; 0.3283 0.6571 0.9619; 0.5006 0.8988 0.9412; 0.6753 0.9895 0.2101; 0.8402 0.2349 0.1902; 0.6883 0.1588 0.4503; 0.8458 0.4211 0.4385; 0.6748 0.9941 0.7054; 0.8279 0.2685 0.6979; 0.6852 0.1640 0.9410; 0.8442 0.3969 0.9171; 0.6478 0.5011 0.1688; 0.8708 0.7468 0.2035; 0.6927 0.6785 0.4677; 0.8322 0.8952 0.4616; 0.7233 0.4951 0.7045; 0.8326 0.7526 0.6762; 0.6647 0.6520 0.9667; 0.8546 0.8955 0.9430"}}, "run_times": ["one phase's search with PET-MAD, and its r²SCAN+rVV10 relaxations in our DFT code, 6 runs (96 atoms): 111 to 334 s each on 8 vCPUs (AMD EPYC).", "one route's r²SCAN+rVV10 relaxations and elastic bands in our DFT code, with starts and steps from PET-MAD (96 atoms): 838 s on 8 vCPUs (AMD EPYC).", "r²SCAN+rVV10 single points in our DFT code, with a search for lower electronic states and Bader charges (96 atoms): 1,014 s on 8 vCPUs (Intel Xeon).", "the phases, bands and saddle relaxed again in r²SCAN, in our DFT code, with steps from PET-MAD (96 atoms): 808 s on 8 vCPUs (Intel Xeon).", "r²SCAN single points in our DFT code, with a search for lower electronic states (96 atoms): 746 s on 8 vCPUs (Intel Xeon).", "the phases, bands and saddle relaxed again in PBEsol, in our DFT code, with steps from PET-MAD (96 atoms): 755 s on 8 vCPUs (Intel Xeon).", "PBEsol single points in our DFT code, with a search for lower electronic states (96 atoms): 81 s on 8 vCPUs (Intel Xeon).", "the phases, bands and saddle relaxed again in LDA, in our DFT code, with steps from PET-MAD (96 atoms): 508 s on 8 vCPUs (AMD EPYC).", "LDA single points in our DFT code, with a search for lower electronic states (96 atoms): 96 s on 8 vCPUs (Intel Xeon).", "HSE06 single points in our DFT code, with a search for lower electronic states (96 atoms): 1,938 s on 16 vCPUs (Intel Xeon)."]}